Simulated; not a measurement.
{"formula": "Pr2SiO4(CN2)", "space_group": "P-1", "property": "effective masses", "method": {"name": "r²SCAN without spin–orbit coupling or phonons, as the bare bands' conductivity masses, averaged over each edge's carriers at 300 K", "program": "Our DFT code and BoltzTraP2 26.3.1", "known_error": "We have no test with 4f electrons in the core, and in our tests against HSE06 with spin–orbit coupling, r²SCAN's mean masses were 8% off for the electrons of 12 semiconductors and 13% off for the holes of nine, which were mostly too light."}, "notes": ["A carrier's mass is the harmonic mean over directions.", "The distance to the next band is the least at one k-point, among the states within 0.1 eV of the edge.", "Real 4f levels, which are left out, can lie within the gap, and then take the place of a band edge.", "Coordinates of k are in the reciprocal axes of the conventional cell.", "The remaining notes are on the crystal's structure and ground state.", "Pr is calculated as trivalent, with its 4f electrons held in the core, so their moment and levels are left out. Its PAW file is pslibrary's, regenerated with an added f projector that was set by agreement with VASP.", "Pr's filled 4f level can really lie above the anions' bands, and narrow the gap greatly.", "The gap in r²SCAN is usually too narrow, unless a real 4f level lies inside it."], "values": {"electron_mass_mₑ": 1.6, "electron_masses_by_direction_mₑ": {"at 19° from a": 1.1, "at 21° from [1−1−1]": 1.6, "at 20° from [01−1]": 2.4}, "electron_density_of_states_mass_mₑ": 2.3, "effective_density_of_conduction_states_at_300_K_per_cm3": 8.7e+19, "conduction_bottom_at": "near k = (0.43, 0.3, 0.55)", "distance_to_the_next_conduction_band_eV": 0.32, "hole_mass_mₑ": 1.6, "hole_masses_by_direction_mₑ": {"at 3° from a": 0.64, "at 21° from [1−1−1]": 4.0, "at 17° from [01−1]": 9.2}, "hole_density_of_states_mass_mₑ": 3.0, "effective_density_of_valence_states_at_300_K_per_cm3": 1.3e+20, "valence_top_at": "zone-boundary point k = (0.5, 0.5, 0.5)", "distance_to_the_next_valence_band_eV": 0.15}, "structure": {"cell": {"a": 6.485, "b": 6.746, "c": 6.784, "alpha": 86.23, "beta": 72.9, "gamma": 74.18}, "sites": [["Pr", "2i", 0.0455, 0.1786, 0.2149], ["Pr", "2i", 0.4362, 0.2637, 0.6696], ["Si", "2i", 0.457, 0.7988, 0.8126], ["C", "2i", 0.0637, 0.6786, 0.3052], ["O", "2i", 0.2252, 0.9836, 0.8852], ["O", "2i", 0.3632, 0.1111, 0.372], ["O", "2i", 0.3866, 0.6333, 0.697], ["O", "2i", 0.4116, 0.2728, 0.0182], ["N", "2i", 0.0217, 0.4334, 0.76], ["N", "2i", 0.1407, 0.7979, 0.3735]], "relaxed_in": "r²SCAN", "starting_structure": "a calculated one from the Materials Project"}, "ground_state": {"method": "r²SCAN", "program": "our DFT code", "energy_above_hull_meV_per_atom": 0, "magnetic_order_without_4f_moments": "none"}, "run_times": {"this_property": ["Our DFT code, r²SCAN single point with band energies, 5 runs (20 atoms, 36 k-points): from 12 s (bands at 272 k-points) to 18 s (bands at 264 k-points) on 16 vCPUs (AMD EPYC), summing to 75 s.", "Our DFT code, r²SCAN single point with band energies (20 atoms, 36 k-points, bands at 1 k-point): 10 s on 4 vCPUs (AMD EPYC).", "BoltzTraP2, band interpolation and Boltzmann transport (20 atoms, 6 bands, 618 irreducible k-points): 8 s on 4 vCPUs (AMD EPYC).", "Together these used 21 vCPU-minutes."]}}